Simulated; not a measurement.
{"formula": "Sr2LaSbO6", "space_group": "P2_1/c", "property": "Mössbauer parameters", "of": {"nucleus": "121Sb"}, "method": {"name": "r²SCAN", "program": "dft", "known_error": "In our tests its isomer shifts missed 16 measured ones by 0.5 mm/s on average, and its quadrupole couplings missed 83 measured ones of various elements, three of them Sb's, by 10% in the median."}, "notes": ["The parameters are for atoms at rest. The coupling is eQVzz, for a tabulated quadrupole moment Q of −543 mb (Stone, IAEA, INDC(NDS)-0833, 2021).", "The isomer shift is against InSb, from the density at the nucleus by a straight line that is fitted to measured shifts. In our tests that line put InSb itself at +0.47 mm/s, and not at zero. How well it ranks similar crystals hasn't been tested.", "Spin–orbit coupling is left out, which can move the gradients at and beside Sb. In our tests it moved some heavy elements' by next to nothing, and Bi's in Bi₂Se₃ by over half.", "Where the asymmetry is near 1, the signs and Vzz's axis say little.", "The remaining notes are on the crystal's structure and ground state.", "The gap in r²SCAN is typically 20 to 30% too narrow, by our tests."], "caution": "The crystal's structure or ground state is in some doubt; see the notes after the results.", "structure": {"cell": {"a": 5.907, "b": 6.055, "c": 10.265, "beta": 124.68}, "sites": [["Sr", "4e", 0.2619, 0.0444, 0.7494], ["La", "2a", 0, 0, 0], ["Sb", "2d", 0.5, 0, 0.5], ["O", "4e", 0.1792, 0.0367, 0.2742], ["O", "4e", 0.2746, 0.6858, 0.0464], ["O", "4e", 0.3758, 0.2289, 0.0556]], "relaxed_in": "r²SCAN", "starting_structure": "a calculated one from the Materials Project"}, "values": {"sites": {"Sb": {"isomer_shift_mm_per_s": 8.03, "quadrupole_coupling_mm_per_s": -0.56, "Vzz_1e21_V_per_m2": 1.28, "asymmetry": 0.91, "Vzz_axis": "at 74° to its shortest bond (to O)"}}}, "ground_state": {"method": "r²SCAN", "program": "dft", "energy_above_hull_meV_per_atom": 0, "magnetic_order": "none"}, "notes_on_the_results": {"notes": ["By Löwdin's projections, Sb's valence shell holds 0.96 s and 1.79 p electrons, of which the p orbital along the axis of Vzz holds 0.59 electrons, and the two across it 0.60 each on average. These counts move charge from anions to cations, so they compare only between sites with like neighbours, and to about 0.03 electron. So small an imbalance says little about the gradient. In a few test crystals an s electron was worth about −19 mm/s of shift, and a p electron +1.", "The remaining notes are on the crystal's structure and ground state.", "Learned potentials relaxed some other structures of this formula and put them higher, and DFT didn't calculate them, so one may still be lower."]}, "run_times": {"this_property": ["r²SCAN single point with electric field gradients (20 atoms, 140 k-points): 8 s on 16 vCPUs (AMD EPYC).", "r²SCAN single point (20 atoms, 140 k-points): 10 s on 16 vCPUs (AMD EPYC).", "Together these used 4.8 vCPU-minutes."]}}